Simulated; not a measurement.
{"formula": "NaS2", "space_group": "I-42d", "property": "point defect", "of": {"defect": "Cl on S's site", "site": ["S", "16e", 0.0325, 0.2531, 0.2968]}, "method": {"name": "HSE06 supercell at one k-point, with the atoms held where r²SCAN left them after a search in PBEsol, and corrected for its size", "program": "VASP 6.6.1, with our DFT code for the band gap and the permittivities, and pydefect 0.10.1 for the correction", "known_error": "Twenty donors' levels were 0.13 eV from measured ones on average, but the eight deeper than 0.1 eV were 0.3 off and the worst 1.2; it binds localised holes less deeply than our study in r²SCAN, by up to 2 eV in the widest gaps."}, "notes": ["Only the nearest neighbours are listed, so longer bonds may be left out.", "The remaining notes are on the crystal's structure and ground state.", "The gap in r²SCAN is typically 20 to 30% too narrow, by our tests."], "caution": "Some of these results are doubtful; see the notes after them.", "values": {"host_band_gap_eV": 3.09, "stable_charges": [0, -1], "further_charges_may_be_stable": true, "transition_levels": [{"charges": "0/-1", "above_valence_band_eV": 1.35, "below_conduction_band_eV": 1.74}]}, "structure": {"cell": {"a": 9.622, "c": 11.714}, "sites": [["Na", "8c", 0, 0, 0.1747], ["Na", "8d", 0.2708, 0.25, 0.125], ["S", "16e", 0.0325, 0.2531, 0.2968], ["S", "16e", 0.1171, 0.6468, 0.6483]], "relaxed_in": "r²SCAN", "starting_structure": "a measured one from the Crystallography Open Database"}, "ground_state": {"method": "r²SCAN", "program": "our DFT code", "energy_above_hull_meV_per_atom": 0, "magnetic_order": "none"}, "notes_on_the_results": {"notes": ["Charges from +1 to −1 were calculated, in a supercell of 48 atoms whose images lie 9.6 Å apart. There, at one mean-value k-point, away from Γ, VASP relaxed 13 defect structures with PBEsol, and then, with r²SCAN, the best at each charge that the defect held. A relaxation stops, often at its first step in the second functional, once it is predicted to gain under 4 meV more in the first or 8 meV in the second, and that gain is counted. One that runs out of steps may have up to 50 meV left. The size correction (after Kumagai and Oba) uses a static permittivity of 8.0 to 8.7 by axis. Of two sites it is on the one that is lowest at a charge of +1, by 0.43 eV in PBEsol. Its other charges were started only there, and on another site its levels may differ.", "VASP then ran HSE06 on three of the defect's structures and on the perfect cell, with the atoms held. Those are the states that were stable in r²SCAN or might become so, and the hybrid hasn't tested any other charge. The valence-band top is the perfect cell's highest level, moved by r²SCAN's step from its k-point to the true top, and the gap of 3.1 eV is HSE06's by our DFT code.", "As the Fermi level rises through the gap, the defect's charge goes from 0 to −1. (0/−1) lies 1.35 eV above the valence-band top and 1.74 eV below the conduction-band bottom. No positive state was found to be stable in the gap (but no starting structure put a second hole into the first one's distortion).", "Counting from the valence-band top, the study from r²SCAN's energies, in the same gap, has (0/−1) at 1.69 eV. That study's energy at a charge of 0 isn't plain r²SCAN's, whose self-interaction tends to spread a carrier. The trapped hole's energy is taken from its orbital, as calculated in the same structure without that carrier.", "At a charge of 0, with one unpaired electron and 77% of the atoms' spin on two S, it has 5 Na at 2.71 to 2.99 Å, where S had 1 S at 2.08 Å and 4 Na at 2.83 to 3.05 Å (of which 1 S is now 3.37 Å away), and lies 0.4 Å off the site, and one S atom has moved 1.0 Å away from the defect's site. At a charge of −1, it has 5 Na at 2.69 to 2.97 Å, where S had 1 S at 2.08 Å and 4 Na at 2.83 to 3.05 Å (of which 1 S is now 3.54 Å away), and lies 0.4 Å off the site, and one S atom has moved 1.1 Å away from the defect's site.", "With self-interaction taken out, the study in r²SCAN traps a hole 1.69 eV from the valence-band top, at a charge of 0. Methods can differ by half an eV or more on such a carrier, even on one structure.", "HSE06 often makes so wide a gap too narrow, by a few tenths of an eV or, in the widest, by over 2 eV, so levels may lie further from one edge or both than is given, and one just inside the true gap may be missed."]}, "run_times": {"this_property": ["Our DFT code, r²SCAN single point (24 atoms, 16 k-points): 11 s on 4 vCPUs (Intel Xeon).", "Our DFT code, HSE06 single point with band energies (24 atoms, 16 k-points, bands at 5 k-points): 3.3 min on 16 vCPUs (Intel Xeon).", "Our DFT code, r²SCAN single point with band energies (24 atoms, 45 k-points, bands at 4 k-points): 13 s on 4 vCPUs (Intel Xeon).", "Our DFT code, r²SCAN DFPT Γ-point phonons, permittivity and Born charges with their ground state (24 atoms, 3×3×3 k-mesh, further k-points of its own for the field's response): 56 s on 16 vCPUs (Intel Xeon).", "pydefect, finite-size charge corrections, 26 runs: 2 to 3 s each on 4 vCPUs, summing to 55 s.", "Its runs, timed or not, include those on the perfect crystal, and the semilocal search for the defect's structures."]}}